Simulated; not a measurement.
{"formula": "Sr2CaWO6", "space_group": "P2_1/c", "property": "relaxed structure and ground state", "method": {"name": "r²SCAN", "program": "ABINIT 10.8.3", "in_general": "The crystal is relaxed with density functional theory in ABINIT, a plane-wave PAW code, using r²SCAN, a meta-GGA functional, with spin. DFT starts from a learned potential's guess (PET-MAD or PET-OMat) where that lies near the starting structure, and from the starting structure too where the guess goes far. A few collinear magnetic orders are tried wherever a moment survives, and the relaxation keeps the starting symmetry unless such an order lowers it. All this is at 0 K, for perfectly ordered crystals, without zero-point energy, spin–orbit coupling, a Hubbard U or long-range dispersion forces. ABINIT's PAW files are the JTH set, which was made with PBE.", "caveats": ["With this program's PAW files, the formation energies of some oxides, nitrides and fluorides lay 0.04 to 0.07 eV per atom from another program's in tests."]}, "structure": {"cell": {"a": 5.759, "b": 5.877, "c": 10.027, "beta": 125.22}, "sites": [["Sr", "4e", 0.239, 0.0428, 0.7485], ["Ca", "2a", 0, 0, 0], ["W", "2d", 0.5, 0, 0.5], ["O", "4e", 0.1913, 0.1875, 0.4599], ["O", "4e", 0.2687, 0.7323, 0.4521], ["O", "4e", 0.3561, 0.0273, 0.2732]], "relaxed_in": "r²SCAN", "starting_structure": "a measured one from the Crystallography Open Database", "before_relaxation": {"space_group": "P2_1/c", "cell": {"a": 5.8, "b": 5.813, "c": 10.047, "beta": 125.23}, "sites": [["Sr", "4e", 0.2488, 0.0358, 0.7498], ["Ca", "2a", 0, 0, 0], ["W", "2d", 0.5, 0, 0.5], ["O", "4e", 0.181, 0.169, 0.458], ["O", "4e", 0.299, 0.717, 0.46], ["O", "4e", 0.355, 0.018, 0.276]]}}, "values": {"volume_Å3_per_atom": 13.86, "density_g_per_cm3": 5.93, "formation_energy_eV_per_atom": -3.051, "band_gap_eV": 3.59, "least_direct_gap_eV": 3.63, "magnetic_order": "none"}, "measured": ["Measured at 293 K: a = 5.800 Å, b = 5.813 Å, c = 10.047 Å and β = 125.23° (Madariaga et al., Acta Crystallographica B, 2010; COD 2104688). The relaxed volume is 0.2% larger. In the measured cell, the relaxed fractional coordinates put every atom within 0.17 Å of its measured place."], "notes_on_the_results": {"notes": ["Relaxed Sr₂CaWO₆: space group P2_1/c, 20 atoms in the primitive cell, 13.86 Å³ per atom, 5.93 g/cm³", "Neighbours: Sr has 8 O at 2.50 to 2.91 Å [2 more O at 3.33 to 3.40 Å]. Ca has 6 O (4 at 2.29 and 2 at 2.31 Å) [CaO₆ octahedron]. W has 6 O at 1.93 Å [WO₆ octahedron]. O1 has 1 W at 1.93 Å, 1 Ca at 2.29 Å and 3 Sr (1 at 2.52, 1 at 2.78 and 1 at 2.87 Å). O2 has 1 W at 1.93 Å, 1 Ca at 2.31 Å and 3 Sr (1 at 2.53, 1 at 2.75 and 1 at 2.91 Å). O3 has 1 W at 1.93 Å, 1 Ca at 2.29 Å and 2 Sr at 2.50 and 2.59 Å. The shortest Sr–Ca distance is 3.37 Å and Sr–W 3.39 Å.", "DFT ends in this structure both from the starting structure and from a learned potential's guess.", "Formation energy: −3.051 eV per atom, from fcc Sr (space group Fm-3m, ferromagnetic in r²SCAN, unlike the real metal; the moments lower it by about 8 meV per atom), fcc Ca (space group Fm-3m), bcc W (space group Im-3m) and O₂ molecules.", "Magnetism: no moments survive from a start with parallel spins.", "Band gap (r²SCAN): 3.59 eV, indirect, from a point near k = (0.03, 0.37, 0.18) to Γ. The least direct gap is 3.63 eV, at Γ. Here k is in the reciprocal axes of the conventional cell."]}, "run_times": {"this_calculation": ["ABINIT, r²SCAN single point, 3 runs (20 atoms): from 5.4 min to 7.5 min (both of those: 24 k-points, spin-polarised, light settings) on 16 vCPUs (Intel Xeon), summing to 20 min.", "The learned potential PET-OMat, finite-difference Hessian to precondition DFT's relaxation, 2 runs (20 atoms): 10 to 11 s each on 4 vCPUs (AMD EPYC).", "ABINIT, r²SCAN relaxation, 2 runs (20 atoms): 5.0 min (24 k-points, 2 steps) and 17 min (12 k-points, 6 steps) on 16 vCPUs (AMD EPYC).", "ABINIT, r²SCAN single point with band energies (20 atoms, 36 k-points, bands at 159 k-points): 17 min on 16 vCPUs (Intel Xeon).", "Together these used 16 vCPU-hours."]}}